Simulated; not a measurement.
{"fragment": "CF3C(O)2CHC(CF3)O", "formula": "C5HO3F6", "face": "Ir(100)", "about": "Part of a network of reactions for the thermal atomic layer deposition of Ir on itself. The slab was cut from the crystal at rev-vdW-DF2's lattice (a = 3.859 Å), and is 7.7 Å thick, with its lowest 60% of atoms held. In rev-vdW-DF2 its surface energy is 22% above that of the lowest face that was tried, (111). In rev-vdW-DF2's tests of this slab with Cl, CO and an adatom, a finer k-mesh than the energies' moved an energy of adsorption by up to 0.009 eV (0.5%), a wider cell (where the site was the same) by 0.02 eV (0.9%), and more held layers by 0.06 eV (3.3%), where the percentages are of those energies' mean size. This face is as it was cut. A real clean Ir(100) takes on a denser, nearly hexagonal top layer, which many adsorbates undo, and which wasn't calculated.", "method": "Plane-wave PAW DFT. rev-vdW-DF2 made the structures and vibrations, from starts that learned potentials proposed, and r²SCAN+rVV10, optB88-vdW and RPBE are single points on those structures. optB88-vdW is close kin to rev-vdW-DF2, so their agreement shows little, and RPBE has no dispersion, so it binds large fragments too weakly. A star marks what is adsorbed. Each fragment is alone in its cell on a clean face, where a film that grows is crowded and rough. Energies are electronic, with no zero-point energy unless they say so. The slab is Ir125, with its lowest 75 atoms held, in a cell of 1.86 nm² by 25 Å, with a dipole correction. Its k-mesh is 2×2 shifted for structures and 3×3 shifted for energies, which are extrapolated from a Gaussian smearing of 0.2 eV. Each energy had a search for lower electronic states. rev-vdW-DF2's also tested for a magnet, and the other methods have spin only where it found one. Free molecules and solids were relaxed in rev-vdW-DF2 too, in cells and meshes of their own, and each method has one cutoff for them and the slab. Atoms count as bonded within 1.22 times the sum of their covalent radii plus 0.1 Å, and hollows of different stacking aren't told apart. Wavenumbers are with the slab held still, so by the reduced mass the stretch of a bond to one of its atoms is too low, by up to about half where that atom is much the lighter.", "search": "The learned potential PET-MAD relaxed 112 starts, which were made by docking it at random sites. It then tried 96 changes to the lowest. Another learned potential relaxed 144 more starts. DFT relaxed 4 of the proposed structures.", "known_errors": ["Against 9 binding energies of H, O and small molecules on Ru, Rh and Ir, derived from measurements, the mean absolute error was 0.33 eV (29% of the mean size) in rev-vdW-DF2, 0.49 (43%) in r²SCAN+rVV10, 0.33 (29%) in optB88-vdW and 0.29 (25%) in RPBE. In rev-vdW-DF2, all of them were too strong. RPBE's error is mostly that of NH₃ and two alkanes, which it binds too weakly or not at all. In rev-vdW-DF2, 7 differences between them of over 0.2 eV (0.61 on average) were 25% off, and 100% had the right sign. So rev-vdW-DF2 missed our pass mark (0.2 eV and 25%, with differences under 50% off and 85% right in sign). Trends between faces are barely tested. No measured case had a halogen, a precursor or a large ligand, or was on Mo or a compound.", "A random 75 early fragments were searched again, about three times as hard and from another seed. In rev-vdW-DF2 that found a state over 0.1 eV lower (3% of a mean formation energy) in 6 of them, by at most 0.8 eV. The larger ones among them had had about 50 to 65 starts on PET-MAD, where later ones have 112."], "first_starts_that_became_something_else_on_PET-MAD": {"hfac* + O*": 28, "cyclo[C(CF3)(O)CH(C(CF3)(O))O]*": 7, "CF3C(O)CHOC(CF3)O*": 6, "CF3C(O)2CHC(CF)O* + 2 F*": 2, "others": 3}, "formation_energy_eV": {"reaction": "3 H2O(g) + 5 CH4(g) + 6 HF(g) → CF3C(O)2CHC(CF3)O* + 15.5 H2(g)", "rev-vdW-DF2": 8.73, "r²SCAN+rVV10": 8.98, "optB88-vdW": 8.43, "RPBE": 12.64, "range": "4.21 eV, 43% of their mean size (0.55 eV without RPBE)", "signs": "agree"}, "in_rev-vdW-DF2": {"bonded": "O to 2 Ir (×2); C to 1 Ir (×2); O to 1 Ir", "bonds_to_the_slab_Å": {"O1–Ir(s)": [2.11, 2.18], "C2–Ir(s)": [2.39], "C3–Ir(s)": [2.07], "O6–Ir(s)": [2.08, 2.12], "O7–Ir(s)": [2.0]}, "own_bonds_Å": {"O1–C2": 1.39, "C2–C3": 1.51, "C3–C5": 1.57, "C5–O6": 1.46, "C5–O7": 1.37, "C5–C8": 1.56, "C8–F9": 1.35, "C8–F10": 1.34, "C8–F11": 1.35, "C2–C12": 1.54, "C12–F13": 1.35, "C12–F14": 1.35, "C12–F15": 1.35}, "bader_charge_e": -1.55, "bader_charges_e": {"O1": -0.93, "C2": 0.44, "C3": -0.12, "C5": 1.0, "O6": -0.89, "O7": -0.95, "C8": 1.79, "F9": -0.62, "F10": -0.62, "F11": -0.62, "C12": 1.77, "F13": -0.63, "F14": -0.64, "F15": -0.61}, "work_function_eV": {"clean": 5.81, "with_it": 6.09}, "d_band_centre_of_the_bonded_atoms_when_clean_eV": -2.03, "largest_move_of_a_slab_atom_Å": 0.11, "wavenumbers_cm-1": "52 57 65 67 71 111 139 169 189 197 214 265 305 340 365 387 406 453 476 499 507 526 549 576 578 607 662 681 710 723 781 843 914 963 1007 1038 1079 1082 1114 1124 1139 1156 1198 1273 2998", "poses_and_their_eV_above_it_on_the_structures_mesh": [["O to 2 Ir (×2); C to 1 Ir (×2); O to 1 Ir", 0.0], ["O to 2 Ir (×3); C to 1 Ir (×2)", 0.18], ["O to 2 Ir (×3); C to 1 Ir (×2)", 0.27]], "structure_Å": "O1 0.00 0.00 1.63; C2 -0.03 1.37 1.91; C3 -1.43 1.94 1.97; H4 -1.45 2.88 2.55; C5 -2.75 1.17 2.30; O6 -2.86 -0.11 1.60; O7 -3.83 1.97 2.02; C8 -2.88 0.76 3.80; F9 -1.97 -0.17 4.12; F10 -4.10 0.27 4.06; F11 -2.68 1.84 4.60; C12 0.88 1.71 3.11; F13 0.97 3.06 3.25; F14 2.12 1.21 2.97; F15 0.37 1.21 4.26; Ir(s) -1.47 -0.45 0.08; Ir(s) 1.34 -0.41 0.06; Ir(s) 1.18 2.30 0.08; Ir(s) -1.48 2.38 -0.05; Ir(s) -4.29 -0.43 0.07; Ir(s) -4.22 2.37 0.09"}, "run_times": ["a search for a fragment's poses with the learned potential PET-MAD (140 atoms): 1,343 s on 16 vCPUs (AMD EPYC).", "relaxations with a learned potential, and not DFT (140 atoms): 43 s on one shared H100.", "rev-vdW-DF2 relaxation of a slab, 5 runs (125 to 140 atoms): 186 to 1,111 s each on 16 vCPUs (AMD EPYC, Intel Xeon).", "a run of the DFT code that needed more memory, 2 runs (125 to 140 atoms): 429 to 450 s each on 16 vCPUs (AMD EPYC, Intel Xeon).", "rev-vdW-DF2 single point on a slab, with a search for lower electronic states, 2 runs (125 to 140 atoms): 426 to 863 s each on 32 vCPUs (AMD EPYC, Intel Xeon).", "r²SCAN+rVV10 single point on a slab, with a search for lower electronic states, 2 runs (125 to 140 atoms): 405 to 600 s each on 16 vCPUs (AMD EPYC).", "optB88-vdW single point on a slab, with a search for lower electronic states, 2 runs (125 to 140 atoms): 155 to 305 s each on 16 vCPUs (AMD EPYC, Intel Xeon).", "RPBE single point on a slab, with a search for lower electronic states, 2 runs (125 to 140 atoms): 228 to 231 s each on 16 vCPUs (AMD EPYC, Intel Xeon).", "rev-vdW-DF2 single point on a slab, with a search for lower electronic states (125 atoms): 291 s on 16 vCPUs (Intel Xeon).", "rev-vdW-DF2 force constants of an adsorbate by finite differences in the DFT code, 3 runs (140 atoms): 1,561 to 2,541 s each on 16 vCPUs (AMD EPYC, Intel Xeon)."]}